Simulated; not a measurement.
{"formula": "Ca4AuGa", "space_group": "C2/c", "property": "orbital make-up of the electronic states", "method": {"name": "r²SCAN, with Löwdin's projections of the states", "program": "our DFT code", "known_error": "In our tests on 61 crystals, our DFT code and VASP agreed within 0.05 eV on a centre and 1 point on a share nine times in ten, but another choice of orbitals often changes a share by 10 to 60% of itself, and typically moves a centre by 0.1 eV, or by 0.3 for an early metal's d and 0.7 for a metal's p."}, "notes": ["Our DFT code projects the states on free atoms' orbitals, made orthogonal by Löwdin's method, and our own script averages over energy, so counts and shares are approximate.", "A shell's centre is the mean energy of the middle 80% of its filled states, over all its element's atoms, and its marks are the means around their 10% and 90% points. Its count includes its share of the bonds, so a formally empty shell has one too.", "Energies are from the Fermi level, and states are counted down to −12 eV, or −17 for Ga 4s and Ga 4p. A shell may have gaps between its marks, so its centre is a mean and needn't be a level. Weight in a distant band can pull a mark far out, and the centre too.", "Densities of states are of both spins, and are converged to about 5%, except beside narrow peaks and in dips. Those at the Fermi level are averaged over about 0.1 eV, so beside a steep edge they take in its tail.", "The rest of the states lies in shells that aren't named, such as most elements' outer s, or in no orbital, as between the atoms. Most metals' empty p shells aren't projected on, so their neighbours' counts and shares take in part of that weight.", "The empty d shell of Ca is projected on for the shares, and not for the counts.", "The d shell of Ca is wide enough to take in part of the neighbours' states, so its weight at the Fermi level can be too high.", "These states are calculated without spin–orbit coupling, which would split Au 5d."], "values": {"filled_shells": {"Au 5d": {"electrons_per_atom": 9.8, "centre_eV": -4.88, "lower_mark_eV": -5.2, "upper_mark_eV": -4.5}, "Ga 4s": {"electrons_per_atom": 1.7, "centre_eV": -5.8, "lower_mark_eV": -6.4, "upper_mark_eV": -3.1}, "Ga 4p": {"electrons_per_atom": 3.7, "centre_eV": -1.1, "lower_mark_eV": -2.2, "upper_mark_eV": -0.2}}, "states_at_the_fermi_level_per_eV_per_atom": 0.7, "mean_states_per_eV_per_atom_in_ranges_from_the_fermi_level": {"−1.5 to 0 eV": 0.58, "−0.3 to 0 eV": 0.74, "0 to 0.3 eV": 0.64, "0 to 1.5 eV": 0.86}, "shares_at_the_fermi_level_percent": {"Ca 3d": 47, "Ga 4p": 22, "Au 5d": 1, "Ga 4s": 1, "the rest": 30}, "states_at_the_fermi_level_per_eV_per_atom_of_its_element": {"Ca 3d": 0.5, "Au 5d": 0.035, "Ga 4s": 0.028, "Ga 4p": 0.91}}, "structure": {"cell": {"a": 9.508, "b": 13.983, "c": 6.817, "beta": 124.36}, "sites": [["Ca", "8f", 0.1253, 0.1808, 0.0897], ["Ca", "8f", 0.1973, 0.4425, 0.2641], ["Au", "4e", 0, 0.0047, 0.25], ["Ga", "4e", 0, 0.6344, 0.25]], "relaxed_in": "r²SCAN", "starting_structure": "a calculated one from the Alexandria database"}, "ground_state": {"method": "r²SCAN", "program": "our DFT code", "energy_above_hull_meV_per_atom": 55, "magnetic_order": "none"}, "notes_on_the_results": {"notes": ["Within 1.5 eV of the Fermi level the density of states, per eV and atom and averaged over about 0.1 eV, is highest (1.02) at +0.85 eV. Within 1.5 eV of the Fermi level it is lowest (0.43) at the lower end of that range."]}, "run_times": {"this_property": ["Our DFT code, r²SCAN single point with density of states, 2 runs (12 atoms, 6×6×6 k-mesh, 11×11×11 k-mesh for the density of states): 52 to 59 s each on 16 vCPUs (AMD EPYC).", "Of these, the runs added for the analysis of the shells (methods run: r²SCAN) used 14 vCPU-minutes.", "Of these, the runs added for the analysis of the Fermi level (methods run: r²SCAN) used 16 vCPU-minutes.", "A calculation may also rest on runs that weren't added for it."]}}